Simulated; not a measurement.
{"formula": "CdGa2SnAs4", "space_group": "I-42m", "property": "Seebeck coefficient against doping and temperature", "of": {"carriers": "electrons"}, "method": {"name": "Boltzmann equation at a constant relaxation time, on HSE06's bands with spin–orbit coupling, as our own script fitted them to its levels and r²SCAN's", "program": "The DFT code and BoltzTraP2 26.3.1", "known_error": "In our tests on 16 doped crystals with gaps under 1 eV in r²SCAN, it missed 66 measured coefficients by 20 μV/K in the median, and nine in ten by under 70."}, "notes": ["BoltzTraP2 interpolated the bands from 129 k-points that symmetry leaves distinct, and misses further points near the edges by about 1 meV.", "The undoped values hang on the gap, and the coefficient above all on the assumption that electrons and holes have the same relaxation time. At 300 and 600 K they hold only for a perfect crystal, since a real one's defects can outnumber so few carriers. At 300 K the coefficient can be tens of μV/K off, since the sums count no state over 18 kT from the Fermi level.", "Each mass is that of one parabolic band with as many electrons and the same conductivity or Seebeck coefficient. Those are of the electrons alone, and count the undoped crystal's own among them.", "The values without an axis are for grains of all orientations side by side.", "While one sign of carrier conducts, the coefficient depends on how the relaxation time changes with energy, and not on its length. The second set of values has scattering in proportion to the density of states, which in doped crystals missed measurements by more, nearly always falling short, and sometimes had the wrong sign.", "Doping only moves the Fermi level in the static crystal's bands, which is crude at 10²¹ per cm³. Phonon drag and polarons are left out, and whether the crystal can be so doped or so heated isn't calculated.", "The remaining notes are on the crystal's structure and ground state.", "The ground state's two gaps alone don't show whether spin–orbit coupling has inverted the bands.", "With spin–orbit coupling a gap in r²SCAN+rVV10 is usually too narrow, unless the bands are inverted, so it needn't be nearer the real one than the gap without."], "caution": "Some of these results are doubtful; see the notes after them.", "structure": {"cell": {"a": 5.852, "c": 11.732}, "sites": [["Cd", "2a", 0, 0, 0], ["Ga", "4d", 0, 0.5, 0.25], ["Sn", "2b", 0, 0, 0.5], ["As", "8i", 0.2502, 0.2502, 0.1346]], "relaxed_in": "r²SCAN+rVV10", "starting_structure": "a calculated one from the Alexandria database"}, "values": {"net_doping_per_cm3": [1e+18, 1e+19, 1e+20, 1e+21], "seebeck_coefficient_microvolt_per_K": {"300 K": [-124, -39, null, null], "600 K": [-207, -78, null, null], "900 K": [-257, -120, null, null]}, "seebeck_coefficient_with_scattering_by_density_of_states_microvolt_per_K": {"300 K": [-75, -8, null, null], "600 K": [-141, -21, null, null], "900 K": [-187, -42, null, null]}, "seebeck_coefficient_by_axis_microvolt_per_K": {"a": {"300 K": [-124, -39, null, null], "600 K": [-206, -77, null, null], "900 K": [-256, -119, null, null]}, "c": {"300 K": [-125, -40, null, null], "600 K": [-208, -80, null, null], "900 K": [-259, -122, null, null]}}, "conductivity_over_relaxation_time_1e18_per_ohm_m_s": {"300 K": [0.51, 3.4, null, null], "600 K": [0.45, 3.3, null, null], "900 K": [0.41, 3.0, null, null]}, "conductivity_over_relaxation_time_by_axis_1e18_per_ohm_m_s": {"a": {"300 K": [0.54, 3.6, null, null], "600 K": [0.47, 3.4, null, null], "900 K": [0.43, 3.2, null, null]}, "c": {"300 K": [0.45, 3.1, null, null], "600 K": [0.4, 3.0, null, null], "900 K": [0.37, 2.8, null, null]}}, "undoped_seebeck_coefficient_microvolt_per_K": {"300 K": -759, "600 K": -384, "900 K": -247}, "undoped_seebeck_coefficient_with_scattering_by_density_of_states_microvolt_per_K": {"300 K": -966, "600 K": -476, "900 K": -306}, "undoped_seebeck_coefficient_by_axis_microvolt_per_K": {"a": {"300 K": -740, "600 K": -383, "900 K": -248}, "c": {"300 K": -807, "600 K": -387, "900 K": -246}}, "undoped_conductivity_over_relaxation_time_1e18_per_ohm_m_s": {"300 K": 9.2e-06, "600 K": 0.0085, "900 K": 0.11}, "undoped_conductivity_over_relaxation_time_by_axis_1e18_per_ohm_m_s": {"a": {"300 K": 9.8e-06, "600 K": 0.009, "900 K": 0.11}, "c": {"300 K": 7.9e-06, "600 K": 0.0076, "900 K": 0.097}}, "undoped_carriers_of_each_sign_per_cm3": {"300 K": 14000000000000.0, "600 K": 1.6e+16, "900 K": 2.3e+17}, "fermi_level_above_the_conduction_band_bottom_eV": {"300 K": [0.07, 0.27, null, null], "600 K": [0.03, 0.26, null, null], "900 K": [-0.03, 0.23, null, null]}, "conductivity_mass_in_electron_masses": {"300 K": [0.055, 0.083, null, null], "600 K": [0.063, 0.086, null, null], "900 K": [0.072, 0.093, null, null]}, "seebeck_mass_in_electron_masses": {"300 K": [0.047, 0.061, null, null], "600 K": [0.051, 0.063, null, null], "900 K": [0.057, 0.07, null, null]}, "highest_power_factor_over_relaxation_time_1e10_W_per_m_K2_s": {"300 K": 0.79, "600 K": 2.4, "900 K": 7.1}, "doping_at_that_power_factor_per_cm3": {"300 K": 9e+17, "600 K": 4e+19, "900 K": 4e+19}, "seebeck_coefficient_at_that_power_factor_microvolt_per_K": {"300 K": -131, "600 K": -53, "900 K": -88}, "with_a_coefficient_of_at_least_100_microvolt_per_K": {"highest_power_factor_over_relaxation_time_1e10_W_per_m_K2_s": {"600 K": 2.2, "900 K": 4.7}, "doping_at_that_power_factor_per_cm3": {"600 K": 3e+18, "900 K": 2e+19}, "seebeck_coefficient_at_that_power_factor_microvolt_per_K": {"600 K": -133, "900 K": -101}}, "gap_of_these_bands_eV": 0.57}, "ground_state": {"method": "r²SCAN+rVV10", "program": "dft", "energy_above_hull_meV_per_atom": 24, "magnetic_order": "none"}, "notes_on_the_results": {"notes": ["The bands are r²SCAN's, corrected by a fit to HSE06's own levels at 37 k-points. Near the edges the fit misses a point that is left out of it by about 4 meV, on average.", "The bands have a gap of 0.57 eV, against a gap of 0.19 eV in r²SCAN with spin–orbit coupling. HSE06 was made self-consistent on a thin k-mesh, which can widen a narrow gap by about 0.05 eV.", "Within 0.3 eV of their bottom, the conduction bands have minima at Γ (one valley).", "The undoped crystal's own electrons and holes change the coefficient by 10 μV/K or more up to 10¹⁸ per cm³ at 900 K, and the second set's often at heavier doping and lower temperature too. Those values hang on the gap, and on giving electrons and holes the same relaxation time.", "A null Seebeck coefficient at one doping is where the Fermi level would lie over 0.5 eV beyond the gap, which wasn't calculated.", "The highest power factor is sought among the dopings of 10¹⁷ to 10²¹ per cm³ that give the coefficient the carriers' own sign, and leave the Fermi level within 0.5 eV of the gap. At 600 and 900 K it is still rising at one of those limits. At 600 and 900 K its coefficient is under 100 μV/K in size, so the carriers' own conduction of heat would leave a poor thermoelectric.", "The remaining notes are on the crystal's structure and ground state.", "In r²SCAN+rVV10, a gap as narrow as this crystal's is often half the real one, or less."]}, "run_times": {"this_property": ["r²SCAN single point, 2 runs (8 atoms): 9 s (75 k-points) and 14 s (200 k-points) on 4 vCPUs (AMD EPYC).", "r²SCAN single point with band energies, 3 runs (8 atoms, 147 k-points): from 8 s (bands at 3 k-points) to 40 s (bands at 70 k-points) on 4 vCPUs (AMD EPYC), summing to 61 s.", "r²SCAN+SOC single point with band energies, 5 runs (8 atoms, 5×5×5 k-mesh): from 14 s (bands at 5 k-points) to 36 s (bands at 66 k-points) on 16 vCPUs (AMD EPYC), summing to 1.8 min.", "r²SCAN+SOC single point with band energies (8 atoms, 5×5×5 k-mesh, bands at 4 k-points): 33 s on 4 vCPUs (AMD EPYC).", "Gaussian-process model of a hybrid's correction to the bands, 3 runs: 1 s each on 4 vCPUs (AMD EPYC), summing to 3 s.", "HSE06+SOC single point with band energies, 2 runs (8 atoms, 16 k-points, light settings): 2.1 min (bands at 14 k-points) and 3.6 min (bands at 18 k-points) on 16 vCPUs (AMD EPYC).", "BoltzTraP2, band interpolation and Boltzmann transport (8 atoms, 10 bands, 129 irreducible k-points): 7 s on 4 vCPUs (AMD EPYC).", "BoltzTraP2, band interpolation and search for valleys (8 atoms, 10 bands, 129 irreducible k-points): 5 s on 4 vCPUs (AMD EPYC).", "Together these used 2.2 vCPU-hours."]}}